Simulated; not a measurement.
{"formula": "MgAl2O4", "space_group": "Cm", "property": "band gap", "method": {"name": "HSE06, without phonons or spin–orbit coupling, but for the values that name the coupling", "program": "dft"}, "notes": ["HSE06's band edges were sought on its k-mesh, at points where the ground state's bands lie at or near their edges, and where its own levels pointed to a narrower gap. So a place that symmetry doesn't fix is usually taken from those bands, and is only rough.", "Coordinates of k are in the reciprocal axes of the conventional cell."], "values": {"band_gap_eV": 6.48, "gap_type": "indirect", "valence_top_at": "near k = (0, 0.18, 0.5)", "conduction_bottom_at": "Γ", "least_direct_gap_eV": 6.52, "least_direct_gap_at": "Γ", "band_gap_with_spin_orbit_eV": 6.47}, "structure": {"cell": {"a": 9.89, "b": 5.697, "c": 19, "beta": 100.12}, "sites": [["Mg", "2a", 0, 0, 0], ["Mg", "2a", 0.0294, 0, 0.5908], ["Mg", "2a", 0.2172, 0, 0.1574], ["Mg", "2a", 0.2772, 0, 0.3383], ["Mg", "2a", 0.3737, 0, 0.6228], ["Mg", "2a", 0.4706, 0, 0.9031], ["Mg", "2a", 0.6214, 0, 0.3713], ["Mg", "2a", 0.7809, 0, 0.8475], ["Al", "2a", 0.1256, 0, 0.8758], ["Al", "2a", 0.2474, 0, 0.7497], ["Al", "2a", 0.4938, 0, 0.499], ["Al", "2a", 0.5237, 0, 0.093], ["Al", "2a", 0.7183, 0, 0.6567], ["Al", "2a", 0.7457, 0, 0.2491], ["Al", "2a", 0.8717, 0, 0.1269], ["Al", "2a", 0.968, 0, 0.4097], ["Al", "4b", 0.2463, 0.2453, 0.999], ["Al", "4b", 0.2504, 0.2436, 0.499], ["Al", "4b", 0.4972, 0.249, 0.2489], ["Al", "4b", 0.5012, 0.2541, 0.75], ["O", "2a", 0.0404, 0, 0.1913], ["O", "2a", 0.0646, 0, 0.696], ["O", "2a", 0.1922, 0, 0.0539], ["O", "2a", 0.1968, 0, 0.5531], ["O", "2a", 0.2998, 0, 0.9404], ["O", "2a", 0.3126, 0, 0.443], ["O", "2a", 0.4326, 0, 0.797], ["O", "2a", 0.4448, 0, 0.3005], ["O", "2a", 0.56, 0, 0.6913], ["O", "2a", 0.5597, 0, 0.1885], ["O", "2a", 0.6845, 0, 0.557], ["O", "2a", 0.6903, 0, 0.0632], ["O", "2a", 0.805, 0, 0.4417], ["O", "2a", 0.8064, 0, 0.9516], ["O", "2a", 0.9349, 0, 0.3117], ["O", "2a", 0.9539, 0, 0.809], ["O", "4b", 0.0657, 0.2606, 0.4418], ["O", "4b", 0.0776, 0.2301, 0.9368], ["O", "4b", 0.1737, 0.2706, 0.3005], ["O", "4b", 0.1779, 0.222, 0.8082], ["O", "4b", 0.3152, 0.2449, 0.6912], ["O", "4b", 0.3208, 0.2816, 0.1922], ["O", "4b", 0.4244, 0.259, 0.0657], ["O", "4b", 0.4264, 0.23, 0.553]], "relaxed_in": "r²SCAN", "starting_structure": "a calculated one from the Materials Project"}, "ground_state": {"method": "r²SCAN", "program": "dft", "energy_above_hull_meV_per_atom": 25, "band_gap_eV": 5.47, "magnetic_order": "none"}, "notes_on_the_results": {"notes": ["At their nearest, the two edges' k-points lie 0.26 Å⁻¹ apart.", "The gap with spin–orbit coupling is HSE06's, less the 0.01 eV that the coupling takes from the gap in r²SCAN on this structure.", "The remaining notes are on the crystal's structure and ground state.", "The crystal lies 25 meV per atom above another structure of this formula, a measured one (COD 9005807) in space group Fd-3m."], "on_the_method": {"known_error": "In our tests on 19 crystals other than halides to which it gave over 6 eV, HSE06 missed the measured gap, mostly an edge of absorption, by 0.65 eV on average, and was usually too narrow."}}, "run_times": {"this_property": ["HSE06 single point with band energies (56 atoms, 12 k-points, bands at 4 k-points): 77 s on 16 vCPUs (Intel Xeon).", "r²SCAN+SOC single point with band energies (56 atoms, 16 k-points, with a search for the band edges over many further k-points): 3.5 min on 16 vCPUs (Intel Xeon).", "Together these used 77 vCPU-minutes.", "Of these, the runs added for a study of the band edges with spin–orbit coupling (methods run: r²SCAN+SOC) used 56 vCPU-minutes.", "A calculation may also rest on runs that weren't added for it."]}}